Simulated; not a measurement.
{"formula": "YRh3O6", "space_group": "Cmmm", "property": "orbital make-up of the electronic states", "method": {"name": "r²SCAN, with Löwdin's projections of the states", "program": "our DFT code", "known_error": "In our tests on 61 crystals, our DFT code and VASP agreed within 0.05 eV on a centre and 1 point on a share nine times in ten, but another choice of orbitals often changes a share by 10 to 60% of itself, and typically moves a centre by 0.1 eV, or by 0.3 for an early metal's d and 0.7 for a metal's p."}, "notes": ["Our DFT code projects the states on free atoms' orbitals, made orthogonal by Löwdin's method, and our own script averages over energy, so counts and shares are approximate.", "A shell's centre is the mean energy of the middle 80% of its filled states, over all its element's atoms, and its marks are the means around their 10% and 90% points. Its count includes its share of the bonds, so a formally empty shell has one too.", "What a shell has below the lowest energy that is counted, as in the 2s bands of N, O and F, is left out, so its count can be short.", "Energies are from the Fermi level, and states are counted down to −12 eV. A shell may have gaps between its marks, so its centre is a mean and needn't be a level. Weight in a distant band can pull a mark far out, and the centre too.", "Densities of states are of both spins, and are converged to about 5%, except beside narrow peaks and in dips. Those at the Fermi level are averaged over about 0.1 eV, so beside a steep edge they take in its tail.", "The rest of the states lies in shells that aren't named, such as most elements' outer s, or in no orbital, as between the atoms. Most metals' empty p shells aren't projected on, so their neighbours' counts and shares take in part of that weight.", "The d shell of Y is wide enough to take in part of the neighbours' states, so its weight in the filled states and at the Fermi level can be too high.", "The remaining notes are on the crystal's structure and ground state.", "Without a U, r²SCAN can turn an insulating oxide or halide with moments into a metal.", "r²SCAN can give a metal moments that are too large, or that the real one lacks, and can choose the wrong order."], "caution": "The crystal's structure or ground state is in some doubt; see the notes after the results.", "structure": {"cell": {"a": 7.114, "b": 10.032, "c": 3.256}, "sites": [["Y", "2a", 0, 0, 0], ["Rh", "2b", 0.5, 0, 0], ["Rh", "4f", 0.25, 0.25, 0.5], ["O", "4j", 0, 0.1547, 0.5], ["O", "8p", 0.2021, 0.3685, 0]], "relaxed_in": "r²SCAN", "starting_structure": "a calculated one from the Alexandria database"}, "values": {"filled_shells": {"Y 4d": {"electrons_per_atom": 1.1, "centre_eV": -4.71, "lower_mark_eV": -6.7, "upper_mark_eV": -1.7}, "Rh 4d": {"electrons_per_atom": 7.3, "centre_eV": -2.47, "lower_mark_eV": -6.5, "upper_mark_eV": -0.4}, "O 2p": {"electrons_per_atom": 4.9, "centre_eV": -4.45, "lower_mark_eV": -6.7, "upper_mark_eV": -1.5}}, "states_at_the_fermi_level_per_eV_per_atom": 0.27, "mean_states_per_eV_per_atom_in_ranges_from_the_fermi_level": {"−1.5 to 0 eV": 1.02, "−0.3 to 0 eV": 0.71, "0 to 0.3 eV": 0.16, "0 to 1.5 eV": 0.14}, "shares_at_the_fermi_level_percent": {"Rh 4d": 64, "O 2p": 31, "Y 4d": 1, "the rest": 5}, "states_at_the_fermi_level_per_eV_per_atom_of_its_element": {"Y 4d": 0.022, "Rh 4d": 0.56, "O 2p": 0.14}}, "ground_state": {"method": "r²SCAN", "program": "our DFT code", "energy_above_hull_meV_per_atom": 40, "magnetic_order": "antiferromagnetic"}, "notes_on_the_results": {"notes": ["Within 1.5 eV of the Fermi level the density of states, per eV and atom and averaged over about 0.1 eV, is highest (1.46) at −0.65 eV. It stays above half of that from −1.63 to −0.12 eV, which reaches beyond those 1.5 eV. Unaveraged, it is under 0.002, as in a gap or a very light band, from about +1.02 to +1.42 eV.", "The remaining notes are on the crystal's structure and ground state.", "A non-collinear magnetic order, of which none was calculated, is likely to be lower.", "In its magnetic order, a distortion shifts atoms by up to 0.03 Å, which is averaged out in the structure that is given.", "The ground state leaves out spin–orbit coupling, which is strong on Rh, and can change or remove the moments, and with them the order and any gap."]}, "run_times": {"this_property": ["Our DFT code, r²SCAN single point with density of states (40 atoms, 108 k-points, 720-point k-mesh for the density of states, spin-polarised): 3.3 min on 16 vCPUs (AMD EPYC)."]}}